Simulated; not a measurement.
{"formula": "LaNb4O6", "space_group": "P4/mmm", "property": "Raman spectrum", "method": {"name": "harmonic modes at Γ, from force constants by perturbation theory in r²SCAN", "program": "The DFT code, with our own scripts for the modes and their symmetries", "known_error": "In our tests on 8 metals, half of 23 measured Raman lines were met within 2.1%, but three were 13 to 15% off; none of those crystals had an imaginary mode at Γ."}, "notes": ["Only a few kinds of bond are examined in naming a mode's motion, so it may also stretch others.", "The lines' areas aren't calculated.", "The k-points can move a metal's low modes far: in our tests a denser mesh raised one by half in one metal, and made a large imaginary one real in another."], "caution": "Some of these results are doubtful; see the notes after them.", "values": {"lines_allowed_by_symmetry": 6, "strongest_line_cm-1": null, "strongest_line_percent_of_area": null, "strongest_line_efficiency_1e-9_per_cm_per_sr": null, "total_efficiency_1e-9_per_cm_per_sr": null, "lines": [{"frequency_cm-1": 166, "symmetry": "Eg", "kinetic_energy_and_motion": "Nb 77%, O 23%"}, {"frequency_cm-1": 260, "symmetry": "A1g", "kinetic_energy_and_motion": "Nb 91%"}, {"frequency_cm-1": 315, "symmetry": "Eg", "kinetic_energy_and_motion": "O 85%, Nb 15%"}, {"frequency_cm-1": 411, "symmetry": "B1g", "kinetic_energy_and_motion": "O 100%; stretches Nb–O"}, {"frequency_cm-1": 471, "symmetry": "A1g", "kinetic_energy_and_motion": "O 91%; stretches Nb–O"}, {"frequency_cm-1": 518, "symmetry": "Eg", "kinetic_energy_and_motion": "O 93%; stretches Nb–O"}], "optical_modes_by_where_symmetry_allows_them": {"Raman": "2A1g + B1g + 3Eg", "infrared": "5A2u + 7Eu", "neither Raman nor infrared": "2B2u"}}, "structure": {"cell": {"a": 4.191, "c": 7.961}, "sites": [["La", "1a", 0, 0, 0], ["Nb", "2e", 0, 0.5, 0.5], ["Nb", "2h", 0.5, 0.5, 0.2558], ["O", "1b", 0, 0, 0.5], ["O", "1c", 0.5, 0.5, 0], ["O", "4i", 0, 0.5, 0.2278]], "relaxed_in": "r²SCAN", "starting_structure": "a calculated one, made by putting other elements into a structure from the Materials Project or the Crystallography Open Database and relaxing it with the learned potential PET-OMat"}, "ground_state": {"method": "r²SCAN", "program": "dft", "energy_above_hull_meV_per_atom": 81, "magnetic_order": "none"}, "notes_on_the_results": {"notes": ["In r²SCAN the crystal has no gap, so any laser would be in resonance.", "An imaginary frequency means that in r²SCAN the crystal would distort along that vibration. Moving the atoms along the vibration at 76i cm⁻¹ would lower the space group to Amm2 or Pmm2, or further, depending on how its components are combined.", "An imaginary mode, Eu at 76i cm⁻¹, isn't Raman-active, and so isn't among the lines.", "Its harmonic spectrum, by frozen waves, has a mode of 104i cm⁻¹ at A, so the crystal may distort at 0 K, and all of this is for the undistorted structure."]}, "run_times": {"this_property": ["r²SCAN DFPT Γ-point phonons with their ground state (11 atoms, 648 k-points): 12 min on 16 vCPUs (Intel Xeon)."]}}